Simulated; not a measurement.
{"material": "amorphous Ti₅₁Nb₃₉Si₁₀ oxide", "nominal_atomic_percent": {"Nb": 12.21, "O": 68.7, "Si": 3.13, "Ti": 15.96}, "how_its_cells_were_made": "The learned potential PET-MAD-S 1.6 cooled 6 melts of about 98 atoms (starting temperature 3200 to 3600 K) at 70 to 79 K/ps, with its pressure corrected to DFT's, to 45% of their starting temperature, and then to 300 K in a few ps. VASP, in r²SCAN+rVV10 without spin, then relaxed each glass's atoms and volume at 0 K. Springs kept the hot anions from pairing. So fast a quench leaves more disorder than a real glass has, and the composition may really crystallise or unmix.", "cell": "Number 3 of 6. One cell's values scatter about the glass's.", "atoms_in_the_cell": {"Nb": 12, "O": 68, "Si": 3, "Ti": 16}, "structure": {"method": "A learned potential's quench, last relaxed in r²SCAN+rVV10 by our DFT code.", "cubic_cell_side_angstrom": 11.099, "positions_angstrom": {"Nb": [[7.15, 8.75, 9.68], [1.99, 8.71, 4.03], [9.66, 4.25, 7.64], [3.85, 0.6, 4.09], [2.08, 4.13, 8.57], [10.65, 7.46, 2.04], [3.47, 6.36, 2.34], [6.68, 0.02, 2.15], [2.03, 1.15, 7.11], [8.28, 8.13, 4.29], [6.65, 3.99, 8.85], [0.33, 0.93, 0.48]], "O": [[6.47, 2.39, 10.27], [1.8, 9.06, 5.79], [4.53, 7.72, 1.44], [6.92, 6.15, 2.08], [4.84, 1.32, 5.85], [4.53, 5.33, 0.92], [1.73, 4.49, 10.41], [8.9, 8.13, 2.32], [3.28, 8.18, 7.77], [1.43, 2.3, 8.56], [6.63, 9.66, 0.98], [5.18, 7.15, 6.15], [6.38, 5.03, 10.29], [4.44, 10.0, 5.26], [5.67, 3.69, 5.0], [7.86, 0.86, 5.77], [3.89, 4.03, 9.35], [2.18, 0.48, 0.55], [9.22, 11.07, 7.75], [5.64, 4.81, 7.38], [4.42, 0.4, 10.21], [10.35, 0.77, 4.43], [7.57, 1.33, 1.3], [2.1, 5.71, 7.56], [3.7, 7.71, 3.89], [1.18, 6.77, 5.24], [3.88, 2.44, 3.5], [5.97, 3.53, 2.34], [2.69, 10.3, 3.32], [5.27, 9.08, 9.63], [0.38, 4.56, 3.9], [5.93, 10.87, 7.68], [0.39, 0.48, 6.82], [8.49, 3.24, 9.1], [11.08, 4.54, 8.66], [8.19, 10.47, 3.13], [10.64, 11.03, 1.72], [8.25, 3.93, 0.79], [10.0, 6.75, 3.96], [6.93, 9.27, 5.48], [10.26, 5.3, 6.16], [3.73, 2.5, 0.59], [10.65, 5.63, 1.52], [7.98, 5.22, 7.82], [0.49, 8.01, 8.23], [9.74, 1.39, 10.58], [7.17, 7.45, 10.93], [4.61, 0.35, 1.79], [0.14, 10.67, 9.97], [11.05, 8.08, 0.34], [2.42, 1.01, 5.2], [6.41, 8.3, 3.37], [7.42, 10.96, 9.85], [4.17, 5.13, 3.56], [9.53, 9.28, 4.97], [3.06, 3.08, 6.89], [5.9, 0.41, 3.89], [7.76, 6.72, 5.42], [5.87, 2.35, 7.96], [9.81, 2.66, 6.67], [2.29, 4.82, 1.74], [7.1, 7.74, 8.11], [2.98, 10.95, 8.0], [0.24, 9.03, 3.18], [9.14, 9.08, 9.68], [1.68, 7.19, 2.52], [2.29, 9.02, 10.16], [0.36, 2.62, 1.32]], "Si": [[11.02, 5.82, 4.84], [4.94, 3.67, 3.57], [3.76, 0.9, 0.52]], "Ti": [[5.24, 8.45, 4.91], [6.57, 4.74, 1.11], [9.99, 10.47, 3.47], [5.93, 0.79, 9.17], [0.6, 4.29, 2.11], [1.74, 7.48, 7.04], [6.33, 11.06, 5.86], [6.31, 7.86, 1.52], [3.39, 4.16, 0.03], [9.68, 0.93, 6.2], [0.52, 8.85, 9.86], [8.2, 2.45, 10.95], [3.61, 9.46, 8.96], [9.33, 10.88, 9.45], [4.86, 3.05, 6.52], [6.67, 6.43, 6.89]]}}, "density": {"method": "The volume that VASP's r²SCAN+rVV10 gave after the learned potential's quench.", "known_error": "It was 4% from the measured density (root mean square) in 45 oxide glasses and dense films.", "g_per_cm3": 3.71}, "thermal_conductivity": {"method": "Calculated by the harmonic theory of Allen and Feldman, in r²SCAN+rVV10 without spin, by our plane-wave PAW DFT code. That relaxed the cell's atoms again at its volume, to 0.003 eV/Å, and found its force constants by perturbation theory, at 500 eV and Γ. They were interpolated to 4×4×4 wavevectors, with the long-ranged forces of the Born charges. A mode's diffusivity sums its couplings to the others by the heat flux, and we gave that sum's delta function a Gaussian's standard deviation of 1.2 meV, which is four spacings of the lower half of the modes. The modes have Bose–Einstein statistics, and the structure is frozen at every temperature. Anharmonicity, the long free paths of sound waves, any electrons' heat and a film's interfaces are left out.", "known_error": "It usually reads low, and it failed its check on films. For about 55 bulk oxide glasses at room temperature, it gave a median 0.8 of the measured value, and 0.65 to 1.1 for eight in ten. About a quarter of those were measured as diffusivities, which we multiplied by our own heat capacities. For 19 oxide and nitride films the median was 0.8 too, but that range was 0.5 to 1.6, and it predicted the changes between one laboratory's films no better than assuming none. In–Zn and In–Ga–Zn oxides read 0.45 to 0.75, and no oxide of Hf or Zr could be checked. Other temperatures are nearly unchecked, and the cold values can be much lower still, as Si₃N₄'s was at 100 K.", "at_300_k_w_per_m_k": 0.854, "along_x_y_and_z_at_300_k_w_per_m_k": [0.799, 0.872, 0.891], "by_temperature_w_per_m_k": {"100 K": 0.429, "150 K": 0.592, "200 K": 0.707, "250 K": 0.791, "300 K": 0.854, "400 K": 0.937, "500 K": 0.986, "600 K": 1.02}}, "dielectric_response": {"method": "Perturbation theory in r²SCAN+rVV10 by our DFT code, on a shifted 2×2×2 mesh, with the ions' part from the harmonic modes at Γ. One soft mode can dominate that part in a cell.", "known_error": "These weren't themselves checked against measurements. In 356 oxide cells both constants were a median 2% above those of a method in VASP, whose static constant erred by about 25% against measured oxides. That one was 1.6 to 1.8 times too high for five of nine films with much La or Zr, and only 0.4 to 0.6 of the four highest measured constants, those of Nb₂O₅, SrTa₂O₆, LaLuO₃ and a bismuth borate.", "electronic_dielectric_constant": 4.36, "static_dielectric_constant": 16.5, "mean_born_charges_e": {"Nb": 6.01, "O": -2.43, "Si": 4.24, "Ti": 5.01}}, "run_times": ["r²SCAN+rVV10 relaxation, perturbation theory with a field and Allen–Feldman sums in our DFT code (99 atoms): 500 s on 16 vCPUs (AMD EPYC)."]}